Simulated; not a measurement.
{"formula": "SrMnS2", "space_group": "P2_1/c", "property": "magnetic ground state among collinear orders", "method": {"name": "r²SCAN", "program": "dft", "known_error": "On insulators without a U in our tests, it told rightly whether a magnet has a net moment or is an antiferromagnet in 124 of 135, missed measured ordered moments by 0.4 μB on average, and gave an order to 9 of 22 that really have none. Its competing phases and elements may have used any of our builds. Put on one zero, their energies agreed within 0.13 meV per atom in nine of ten, but about one magnetic run in fifty ended in another state."}, "notes": ["The moments are spins alone, and a site's is that within a sphere whose radius is about 0.4 of its atom's shortest bond."], "caution": "Some of these results are doubtful; see the notes after them.", "values": {"magnetic_order": "antiferromagnetic", "kind_of_order_is_decided_in_this_method": true, "net_moment_μB_per_formula_unit": 0.0, "site_moments_μB": {"Mn": [4.02, -4.02]}, "list_of_orders": [{"order": "the ground state's order (spins opposed in all of the Mn–Mn pairs at 4.00 Å, all at 4.82 Å, all at 5.28 Å, none at 7.03 Å and half at 7.06 Å)", "energy_meV_per_magnetic_atom": -152}, {"order": "spins opposed in all of the Mn–Mn pairs at 4.00 Å, all at 4.82 Å, none at 5.28 Å, all at 7.03 Å and none at 7.06 Å", "energy_meV_per_magnetic_atom": -151}, {"order": "spins opposed in none of the Mn–Mn pairs at 4.00 Å, all at 4.82 Å, all at 5.28 Å, none at 7.03 Å and none at 7.06 Å", "energy_meV_per_magnetic_atom": -88}, {"order": "spins opposed in half of the Mn–Mn pairs at 4.00 Å, half at 4.82 Å, all at 5.28 Å, half at 7.03 Å and all at 7.06 Å", "energy_meV_per_magnetic_atom": -87}, {"order": "parallel spins", "energy_meV_per_magnetic_atom": 0}]}, "structure": {"cell": {"a": 7.011, "b": 7, "c": 7.938, "beta": 106.7}, "sites": [["Sr", "4e", 0.2337, 0.2258, 0.0584], ["Mn", "4e", 0.2382, 0.748, 0.3108], ["S", "4e", 0.0031, 0.0007, 0.2627], ["S", "4e", 0.4294, 0.7214, 0.6096]], "relaxed_in": "r²SCAN", "starting_structure": "a calculated one from the Alexandria database"}, "ground_state": {"method": "r²SCAN", "program": "dft", "energy_above_hull_meV_per_atom": 31}, "notes_on_the_results": {"notes": ["By their coarse meshes of k-points, the list's energies can be several meV off.", "Spins are opposed in all of the Mn–Mn pairs at 3.97 Å and in all at 4.74 Å. The pairs that S bridges at over 140° are Mn–S–Mn at 4.74 Å (175°), all opposed.", "This is the lowest state found from 13 collinear starts. The list's distances and energies, per Mn, are from rougher runs with fewer k-points, on the structure relaxed from parallel spins. With the two compared states relaxed and with the full k-points, this state lies 167 meV per Mn below parallel spins. The list leaves out further states, from −86 up.", "By our own fit to the orders' energies, the couplings compete. So a non-collinear order, which this search leaves out, may be lower.", "Without a U, the gap in r²SCAN of a compound with moments on an open d shell can be several times too narrow."]}}